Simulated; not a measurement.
{"formula": "HfTiRh2Sb2", "space_group": "Pm", "property": "band gap", "method": {"name": "HSE06, without phonons or spin–orbit coupling, but for the values that name the coupling", "program": "dft", "known_error": "In our tests on 13 compounds of Ru, Rh or Os without moments, to which it gave under 2.3 eV, HSE06's gap was always wider than the measured one, by 0.35 eV on average."}, "notes": ["The change that spin–orbit coupling makes to the gap is from HSE06 made self-consistent with it.", "Coordinates of k are in the reciprocal axes of the conventional cell."], "structure": {"cell": {"a": 8.75, "b": 4.378, "c": 13.124, "beta": 109.47}, "sites": [["Hf", "1a", 0, 0, 0], ["Hf", "1a", 0.2508, 0, 0.4985], ["Hf", "1a", 0.5014, 0, 0], ["Hf", "1b", 0.1243, 0.5, 0.7483], ["Ti", "1a", 0.7482, 0, 0.4968], ["Ti", "1b", 0.3766, 0.5, 0.2499], ["Ti", "1b", 0.6246, 0.5, 0.7467], ["Ti", "1b", 0.8749, 0.5, 0.2499], ["Rh", "1a", 0.1868, 0, 0.8744], ["Rh", "1a", 0.4402, 0, 0.372], ["Rh", "1a", 0.6873, 0, 0.8707], ["Rh", "1a", 0.9338, 0, 0.3731], ["Rh", "1b", 0.0637, 0.5, 0.1287], ["Rh", "1b", 0.3173, 0.5, 0.6243], ["Rh", "1b", 0.5662, 0.5, 0.128], ["Rh", "1b", 0.8075, 0.5, 0.6205], ["Sb", "1a", 0.1258, 0, 0.251], ["Sb", "1a", 0.3778, 0, 0.7489], ["Sb", "1a", 0.6263, 0, 0.2502], ["Sb", "1a", 0.8703, 0, 0.7449], ["Sb", "1b", 0.2518, 0.5, 0.0028], ["Sb", "1b", 0.5015, 0.5, 0.496], ["Sb", "1b", 0.7504, 0.5, 0.9987], ["Sb", "1b", 0.9965, 0.5, 0.4972]], "relaxed_in": "r²SCAN", "starting_structure": "a calculated one from the Open Quantum Materials Database"}, "values": {"band_gap_eV": 1.45, "gap_type": "indirect, but nearly direct", "valence_top_at": "Γ", "conduction_bottom_at": "zone-boundary point k = (0, 0.5, 0.5)", "least_direct_gap_eV": 1.47, "least_direct_gap_at": "Γ", "band_gap_with_spin_orbit_eV": 1.41, "least_direct_gap_with_spin_orbit_eV": 1.44}, "ground_state": {"method": "r²SCAN", "program": "dft", "energy_above_hull_meV_per_atom": 7, "band_gap_eV": 1.04, "band_gap_with_spin_orbit_eV": 1.01, "magnetic_order": "none"}, "run_times": {"this_property": ["HSE06 single point with band energies (24 atoms, 36 k-points, bands at 7 k-points): 70 s on 32 vCPUs (AMD EPYC).", "HSE06 single point with band energies (24 atoms, 12 k-points, bands at 1 k-point): 50 s on 16 vCPUs (AMD EPYC).", "HSE06+SOC single point with band energies (24 atoms, 12 k-points, bands at 1 k-point): 3.7 min on 32 vCPUs (AMD EPYC).", "Together these used 2.8 vCPU-hours."]}}